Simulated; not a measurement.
{"formula": "BaSe2O5", "space_group": "P2_1/c", "property": "vacancy", "of": {"defect": "O vacancy", "site": ["O", "4e", 0.1169, 0.0358, 0.1578], "charge": 0}, "method": {"name": "r²SCAN supercell, relaxed in a fixed cell", "program": "dft", "known_error": "In 25 pure metals the vacancy's energy was 0.3 eV from the measured one on average and up to 1.1 eV off, and O's in twelve oxides 0.8 eV and up to 1.9; no alloy or metallic compound was checked, and of magnetic compounds only two oxides, whose O vacancies were 0.3 and 0.9 eV too high."}, "notes": ["It is in a supercell of 96 atoms that repeats every 11.0 Å.", "In the compound the chemical potential of O is at most its element's, and wherever it is lower, the vacancy costs less by as much.", "Only the neutral defect was calculated, though in a crystal with a gap a charged one may cost less.", "An element's sites are numbered in the order in which the structure lists them.", "The remaining notes are on the crystal's structure and ground state.", "The gap in r²SCAN is typically 20 to 30% too narrow, by our tests."], "structure": {"cell": {"a": 4.577, "b": 11.756, "c": 9.786, "beta": 92.48}, "sites": [["Ba", "4e", 0.2434, 0.1692, 0.4619], ["Se", "4e", 0.1852, 0.6053, 0.7436], ["Se", "4e", 0.2688, 0.5808, 0.355], ["O", "4e", 0.1169, 0.0358, 0.1578], ["O", "4e", 0.1554, 0.1566, 0.7584], ["O", "4e", 0.2335, 0.6913, 0.4598], ["O", "4e", 0.2404, 0.5585, 0.9043], ["O", "4e", 0.2887, 0.6388, 0.2001]], "relaxed_in": "r²SCAN", "starting_structure": "a calculated one from the Materials Project"}, "values": {"formation_energy_with_its_atom_put_in_its_element_eV": 2.09, "the_same_with_no_atom_moved_eV": 2.51, "element_as": "O₂ molecules", "change_of_net_moment_muB": 0.0}, "ground_state": {"method": "r²SCAN", "program": "dft", "energy_above_hull_meV_per_atom": 0, "magnetic_order": "none"}, "notes_on_the_results": {"notes": ["Of the sites that DFT relaxed, the cheapest is O1.", "Relaxing moves the nearest atoms: 2 Se by 0.03 to 0.47 Å inwards. The distances that shorten by 0.4 Å or more, to under 3.6 Å, are 1 Se–Se from 3.14 to 2.62 Å, 1 O–Se from 4.67 to 3.00 Å, 1 O–Se from 3.75 to 3.30 Å, 1 O–Se from 4.41 to 3.38 Å, 1 O–Se from 4.38 to 3.50 Å, 1 O–O from 4.58 to 3.21 Å and 1 more, which may include new bonds. One further O atom moves by 1.6 Å.", "The crystal's gap in r²SCAN is 3.94 eV, and the vacancy leaves 2.0 electrons in it, about 1.0 eV above the valence band, and 2.0 empty states in it, about 3.5 eV above the valence band.", "A learned potential (PET-OMat) gave DFT its first guesses. It also pushed the atoms around this vacancy to look for other minima, and the lowest that it reached in that way led DFT to the same energy as another starting structure. From the undistorted crystal, DFT reached the same energy. Also relaxed: O3, 0.27 eV higher (its largest move is O's 0.67 Å, its shortest new contact is O–Se at 2.13 Å and its highest filled level lies about 0.9 eV above the valence band); O2, 0.37 eV higher (its largest move is O's 0.18 Å and its highest filled level lies about 1.4 eV above the valence band); O5 from its first guess, 0.52 eV higher (its largest move is O's 0.68 Å, its shortest new contact is Ba–O at 2.85 Å and its highest filled level lies about 1.7 eV above the valence band); O5 from a pushed guess, 0.55 eV higher; O4 from a pushed guess, 0.66 eV higher; O4 from its first guess, 0.85 eV higher."]}, "run_times": {"this_property": ["The learned potential PET-OMat, relaxations of a supercell with a vacancy (95 atoms, 5 defect positions): 4.3 min on 16 vCPUs (AMD EPYC).", "r²SCAN relaxation in a fixed cell, 12 runs (4 k-points): from 29 s (95 atoms, 9 steps) to 2.0 min (95 atoms, 19 steps) on 16 vCPUs, summing to 14 min.", "r²SCAN single point, 29 runs: from 14 s (32 atoms, 36 k-points) to 85 s (95 atoms, 4 k-points, spin-polarised) on 16 vCPUs, summing to 21 min.", "r²SCAN single point (32 atoms, 12 k-points): 26 s on 4 vCPUs (Intel Xeon).", "Together these used 10 vCPU-hours.", "Its runs, timed or not, include those on the perfect crystal, but not any shared ones behind its element's energy."]}}